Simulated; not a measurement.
{"formula": "Y2BiF11", "space_group": "Ibam", "property": "orbital make-up of the electronic states", "method": {"name": "r²SCAN, with Löwdin's projections of the states", "program": "our DFT code", "known_error": "In our tests on 61 crystals, our DFT code and VASP agreed within 0.05 eV on a centre and 1 point on a share nine times in ten, but another choice of orbitals often changes a share by 10 to 60% of itself, and typically moves a centre by 0.1 eV, or by 0.3 for an early metal's d and 0.7 for a metal's p."}, "notes": ["Our DFT code projects the states on free atoms' orbitals, made orthogonal by Löwdin's method, and our own script averages over energy, so counts and shares are approximate.", "A shell's centre is the mean energy of the middle 80% of its filled states, over all its element's atoms, and its marks are the means around their 10% and 90% points. Its count includes its share of the bonds, so a formally empty shell has one too.", "What a shell has below the lowest energy that is counted, as in the 2s bands of N, O and F, is left out, so its count can be short.", "Energies are from the valence-band top, and states are counted down to −12 eV, or −17 for Bi 6s. A shell may have gaps between its marks, so its centre is a mean and needn't be a level. Weight in a distant band can pull a mark far out, and the centre too.", "The shares of the highest filled and the lowest empty state are means over any states that are degenerate with them. Those within 0.3 eV can differ, since a flatter band nearby can outweigh that state.", "The rest of the states lies in shells that aren't named, such as most elements' outer s, or in no orbital, as between the atoms. Most metals' empty p shells aren't projected on, so their neighbours' counts and shares take in part of that weight.", "The d shell of Y is wide enough to take in part of the neighbours' states, so its weight in the filled states can be too high.", "These states are calculated without spin–orbit coupling, which would split Bi 6p.", "The remaining notes are on the crystal's structure and ground state.", "The gap of a halide in r²SCAN is typically 25 to 35% too narrow, by our tests."], "structure": {"cell": {"a": 7.938, "b": 10.213, "c": 10.694}, "sites": [["Y", "8j", 0.1362, 0.3182, 0], ["Bi", "4a", 0, 0, 0.25], ["F", "4d", 0.5, 0, 0], ["F", "8j", 0.1291, 0.7209, 0], ["F", "16k", 0.0919, 0.1637, 0.1504], ["F", "16k", 0.2049, 0.064, 0.3585]], "relaxed_in": "r²SCAN", "starting_structure": "a calculated one from the Alexandria database"}, "values": {"filled_shells": {"Y 4d": {"electrons_per_atom": 0.9, "centre_eV": -2.45, "lower_mark_eV": -3.7, "upper_mark_eV": -1.2}, "Bi 6s": {"electrons_per_atom": 1.0, "centre_eV": -8.82, "lower_mark_eV": -8.9, "upper_mark_eV": -8.8}, "Bi 6p": {"electrons_per_atom": 0.8, "centre_eV": -4.48, "lower_mark_eV": -4.7, "upper_mark_eV": -3.8}, "F 2p": {"electrons_per_atom": 5.6, "centre_eV": -1.83, "lower_mark_eV": -3.6, "upper_mark_eV": -0.6}}, "shares_within_0.3_eV_of_the_valence_band_top_percent": {"F 2p": 98, "Y 4d": 1, "the rest": 1}, "shares_within_0.3_eV_of_the_conduction_band_bottom_percent": {"F 2p": 50, "Bi 6s": 38, "Y 4d": 5, "the rest": 7}, "shares_of_the_highest_filled_state_percent": {"F 2p": 99, "the rest": 1}, "shares_of_the_lowest_empty_state_percent": {"F 2p": 47, "Bi 6s": 37, "Y 4d": 4, "the rest": 13}}, "ground_state": {"method": "r²SCAN", "program": "our DFT code", "energy_above_hull_meV_per_atom": 73, "magnetic_order": "none"}, "run_times": {"this_property": ["Our DFT code, r²SCAN single point with density of states (28 atoms, 4×4×4 k-mesh, 9×9×9 k-mesh for the density of states): 43 s on 16 vCPUs (AMD EPYC)."]}}